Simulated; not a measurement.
{"formula": "Ba4CaSb3O12", "space_group": "Im-3m", "property": "electric field gradients and quadrupole couplings", "method": {"name": "r²SCAN", "program": "dft", "known_error": "In our tests on 74 crystals, 83 quadrupole couplings of various elements lay typically 10% from the measured ones, and within 25% four times in five, though small ones can be far off."}, "notes": ["The gradients are for atoms at rest. Vzz is the tensor's principal value of largest size. A coupling is the size of eQVzz/h, for the isotope's tabulated quadrupole moment Q (Stone, IAEA, INDC(NDS)-0833, 2021). A site's number counts its element's sites in the structure's order.", "Spin–orbit coupling is left out, which can move the gradients at and beside Sb. In our tests it moved some heavy elements' by next to nothing, and Bi's in Bi₂Se₃ by over half."], "caution": "Some of these results are doubtful; see the notes after them.", "structure": {"cell": {"a": 8.396}, "sites": [["Ba", "8c", 0.25, 0.25, 0.25], ["Ca", "2a", 0, 0, 0], ["Sb", "6b", 0, 0.5, 0.5], ["O", "12d", 0.25, 0, 0.5], ["O", "12e", 0.2679, 0, 0]], "relaxed_in": "r²SCAN", "starting_structure": "a calculated one from the Alexandria database"}, "values": {"sites": {"Ba": {"Vzz_1e21_V_per_m2": 0.75, "asymmetry": 0.0, "isotope": "137Ba", "quadrupole_coupling_size_MHz": 4.26, "highest_NQR_line_MHz": 2.13}, "Ca": {"Vzz_1e21_V_per_m2": 0.0}, "Sb": {"Vzz_1e21_V_per_m2": -24.8, "asymmetry": 0.0, "Vzz_axis": "along ⟨100⟩ (towards a neighbouring O)", "isotope": "121Sb", "quadrupole_coupling_size_MHz": 326, "highest_NQR_line_MHz": 97.8}, "O1": {"Vzz_1e21_V_per_m2": 12.3, "asymmetry": 0.0, "isotope": "17O", "quadrupole_coupling_size_MHz": 7.63, "highest_NQR_line_MHz": 2.29}, "O2": {"Vzz_1e21_V_per_m2": 8.11, "asymmetry": 0.0, "isotope": "17O", "quadrupole_coupling_size_MHz": 5.02, "highest_NQR_line_MHz": 1.51}}}, "ground_state": {"method": "r²SCAN", "program": "dft", "energy_above_hull_meV_per_atom": 45, "magnetic_order": "none"}, "notes_on_the_results": {"notes": ["Among the atoms of Sb, Vzz lies along 3 different directions.", "By Löwdin's projections, Sb's p orbital along the axis of Vzz holds 0.60 electrons, and the two across it 0.58 each on average. These counts move charge from anions to cations, so they compare only between sites with like neighbours, and to about 0.03 electron. In our tests an imbalance of under 0.2 electron followed the gradient poorly.", "At Ba, O1 and O2, a coarser mesh of k-points may change the gradient by up to a quarter, or by 0.04 × 10²¹ V/m² where it is small.", "The remaining notes are on the crystal's structure and ground state.", "The ground state's Fermi level lies about 1.3 eV above a gap of about 2.1 eV, with 1 electron between them for every 20 atoms.", "By the formula's charges, its Sb has a partly filled s shell, so in the real crystal those ions may split into two valences and open a gap. In our tests BaBiO₃, SrBiO₃ and BiO₂ were metals with one Bi site, but had gaps in lower forms with two."]}, "run_times": {"this_property": ["r²SCAN single point with electric field gradients (20 atoms, 9×9×9 k-mesh): 9 s on 16 vCPUs (Intel Xeon).", "r²SCAN single point with electric field gradients (20 atoms, 7×7×7 k-mesh): 25 s on 4 vCPUs (Intel Xeon).", "r²SCAN single point (20 atoms, 7×7×7 k-mesh): 40 s on 4 vCPUs (Intel Xeon).", "Together these used 6.7 vCPU-minutes."]}}